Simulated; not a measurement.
{"formula": "Gd2OS2", "space_group": "P2_1/c", "property": "relaxed structure and formation energy", "method": {"name": "r²SCAN", "program": "dft", "known_error": "On compounds other than oxides and halides in our tests, it missed measured formation enthalpies by 0.06 eV per atom and volumes by 1.6% on average. Its competing phases and elements may have used any of our builds. Put on one zero, their energies agreed within 0.13 meV per atom in nine of ten, but about one magnetic run in fifty ended in another state."}, "notes": ["A learned potential took the relaxation's first steps, and DFT finished it. No distortion of lower symmetry was looked for, except any that an order of spins or orbitals brings, so the crystal may be unstable against one.", "The hull is built from a list of measured and predicted phases of these elements, in the same method. Most of those were relaxed by a learned potential and then loosely by DFT, which in a few left the potential's cell as it was.", "A label such as Gd1 counts that element's sites, in the structure's order.", "Its gap is called direct or indirect in the zone of the magnetic cell, which is twice as large as the crystal's primitive cell and folds its bands.", "The gap in r²SCAN is typically 20 to 30% too narrow, by our tests.", "r²SCAN can choose the wrong magnetic order, or give one to a crystal that really has none."], "caution": "Some of these results are doubtful; see the notes after them.", "structure": {"cell": {"a": 8.356, "b": 6.999, "c": 6.928, "beta": 99.21}, "sites": [["Gd", "4e", 0.0777, 0.1406, 0.3178], ["Gd", "4e", 0.3619, 0.5545, 0.2492], ["O", "4e", 0.117, 0.0871, 0.6492], ["S", "4e", 0.1784, 0.6384, 0.5704], ["S", "4e", 0.4227, 0.2237, 0.47]], "relaxed_in": "r²SCAN", "before_relaxation": {"source": "a measured one from the Crystallography Open Database", "space_group": "P2_1/c", "cell": {"a": 8.336, "b": 6.987, "c": 6.923, "beta": 99.46}, "sites": [["Gd", "4e", 0.078, 0.1408, 0.3174], ["Gd", "4e", 0.3629, 0.5551, 0.2499], ["O", "4e", 0.1168, 0.0881, 0.6493], ["S", "4e", 0.1789, 0.6371, 0.5695], ["S", "4e", 0.4227, 0.2238, 0.4703]]}}, "values": {"formation_energy_eV_per_atom": -2.885, "energy_above_hull_meV_per_atom": 4, "cohesive_energy_eV_per_atom": 6.24, "band_gap_eV": 2.73, "gap_is_direct": false, "least_direct_gap_eV": 2.84, "density_g_per_cm3": 6.55, "volume_Å3_per_atom": 20.0, "magnetic_order": "antiferromagnetic", "kind_of_order_is_decided_in_this_method": false, "net_moment_μB_per_formula_unit": 0.0, "dimensions_of_bonding": 3, "is_polar": false, "nearest_neighbours_Å": {"Gd–O": 2.28, "Gd–S": 2.78}, "neighbours": {"Gd1": "3 O (1 at 2.29, 1 at 2.30 and 1 at 2.32 Å) and 4 S at 2.81 to 3.16 Å", "Gd2": "1 O at 2.28 Å and 6 S at 2.78 to 2.96 Å", "O": "4 Gd at 2.28 to 2.32 Å", "S1": "5 Gd at 2.81 to 3.16 Å", "S2": "5 Gd at 2.78 to 2.96 Å"}, "shortest_distances_of_other_pairs_Å": {"Gd–Gd": 3.6}, "lowest_mixture_of_other_formulas": [{"formula": "Gd2S3", "space_group": "Pnma", "share_of_atoms": 0.5, "formation_energy_eV_per_atom": -2.356, "structure_is_from": "the Materials Project"}, {"formula": "Gd2O2S", "space_group": "P-3m1", "share_of_atoms": 0.5, "formation_energy_eV_per_atom": -3.422, "structure_is_from": "the Materials Project"}], "energy_above_that_mixture_meV_per_atom": 4}, "measured": ["Measured at an unlisted temperature: a = 8.336 Å, b = 6.987 Å, c = 6.923 Å and β = 99.46° (Zeitschrift für Kristallographie - New Crystal Structures 218, 285, 2003; COD 8100413). The relaxed volume is 0.6% larger. In the measured cell, the relaxed fractional coordinates put every atom within 0.02 Å of its measured place.", "Measured: volume 19.89 Å³/atom (293 K, diffraction)."], "notes_on_the_results": {"notes": ["Through its 3 O and 4 S, Gd1 shares a face with 1 Gd, edges with 8 Gd, and corners with 6 Gd. Through its 1 O and 6 S, Gd2 shares a face with 1 Gd, edges with 8 Gd, and corners with 8 Gd.", "The formation energy is relative to ferromagnetic hcp Gd, O₂ molecules and orthorhombic S₈.", "Another structure of this formula, one built by analogy in space group Pnma, lies 3 meV per atom above the crystal, which counts as a tie, and its volume is about 3% larger.", "The relaxed crystal is itself among the listed phases, one from the Materials Project, and the Materials Project or the COD lists a sample in its space group.", "The magnetic order is undecided, since the lowest states are too close to rank with confidence."]}, "run_times": {"relaxation_and_ground_state": ["r²SCAN single point, 12 runs (20 atoms, 24 k-points, spin-polarised): from 21 s to 68 s (both of those: light settings) on 4 vCPUs (AMD EPYC), summing to 7.3 min.", "r²SCAN single point, 45 runs (spin-polarised): from 9 s (20 atoms, 24 k-points, light settings) to 62 s (20 atoms, 112 k-points) on 16 vCPUs (AMD EPYC), summing to 12 min.", "r²SCAN relaxation (20 atoms, 24 k-points, spin-polarised, 6 steps): 23 s on 16 vCPUs (AMD EPYC).", "r²SCAN single point with band energies, 3 runs (40 atoms, 56 k-points, spin-polarised): from 46 s (bands at 16 k-points) to 98 s (bands at 40 k-points) on 16 vCPUs (AMD EPYC), summing to 3.7 min.", "Together these used 4.7 vCPU-hours."]}}